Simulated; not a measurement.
{"formula": "FeNiGe4", "space_group": "I4/mcm", "property": "Bader charges", "method": {"name": "r²SCAN, with Bader's analysis of the density", "program": "our DFT code", "known_error": "In our tests on over 100 crystals, our DFT code's and VASP's mean charges of an element differed by 0.01 e in the median, and by about 0.3 e at most, in perchlorates, where our DFT code's match a calculation with all the electrons."}, "notes": ["A Bader charge is not an oxidation state: in a salt it's usually smaller, and in an alloy it also counts how the atoms share the space.", "Our own script averages the atoms' charges, and gives any maximum of the density on a bond between two like atoms of a non-metal or metalloid to those atoms.", "Electrons between the atoms, as in an electride, count as an atom's unless the density has a maximum there.", "The remaining notes are on the crystal's structure and ground state.", "r²SCAN puts the magnetic metals Cr, Fe and Co too low in energy beside many of their compounds, so one that has been made can seem unstable, most of all where that element is among its competing phases.", "r²SCAN can give a metal moments that are too large, or that the real one lacks, and can choose the wrong order."], "values": {"mean_charges_e": {"Fe": 0.1, "Ni": -0.15, "Ge": 0.01}, "mean_basin_volumes_Å3": {"Fe": 11.3, "Ni": 12.1, "Ge": 15.8}}, "structure": {"cell": {"a": 5.777, "c": 10.377}, "sites": [["Fe", "4a", 0, 0, 0.25], ["Ni", "4c", 0, 0, 0], ["Ge", "16l", 0.1564, 0.6564, 0.1283]], "relaxed_in": "r²SCAN", "starting_structure": "a calculated one from the Alexandria database"}, "ground_state": {"method": "r²SCAN", "program": "our DFT code", "energy_above_hull_meV_per_atom": 178, "magnetic_order": "antiferromagnetic"}, "run_times": {"this_property": ["Our DFT code, r²SCAN single point with Bader charges (12 atoms, 600 k-points, spin-polarised): 71 s on 16 vCPUs (Intel Xeon)."]}}